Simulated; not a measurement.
{"formula": "BaMnSb2", "space_group": "I4/mmm", "property": "magnetocrystalline anisotropy and orbital moments", "method": {"name": "r²SCAN with spin–orbit coupling, by second variation with a local stand-in for r²SCAN's exchange–correlation kernel in the spins' response", "program": "dft", "known_error": "On 20 ferromagnetic metals in our tests, given their measured structures and orders, it had the measured easy direction for 15 and the anisotropy constant within a factor of two for 10, but another order can reverse its sign."}, "notes": ["The finest k-mesh has 784 points, with 259 empty bands and a smearing of 0.1 eV.", "In the calculated order, spins are opposed in all of the Mn–Mn pairs at 3.15 Å and in none at 4.45 Å. The real crystal's pattern can be another.", "The remaining notes are on the crystal's structure and ground state.", "r²SCAN+rVV10 can give a metal moments that are too large, or that the real one lacks, and can choose the wrong order."], "caution": "The crystal's structure or ground state is in some doubt; see the notes after the results.", "values": {"anisotropy_constant_MJ_per_m3": null}, "structure": {"cell": {"a": 4.45, "c": 24.524}, "sites": [["Ba", "4e", 0, 0, 0.1131], ["Mn", "4d", 0, 0.5, 0.25], ["Sb", "4c", 0, 0.5, 0], ["Sb", "4e", 0, 0, 0.3163]], "relaxed_in": "r²SCAN+rVV10", "starting_structure": "a calculated one from the Materials Project"}, "ground_state": {"method": "r²SCAN+rVV10", "program": "dft", "energy_above_hull_meV_per_atom": 0, "magnetic_order": "antiferromagnetic"}, "notes_on_the_results": {"notes": ["None of the figures below is given as a value, since r²SCAN opens a gap that the crystal lacks in its ground state.", "Spin–orbit coupling is added to the collinear state by second variation. In r²SCAN the spin moments within atomic spheres are Mn ±4.17 μB. Without spin–orbit coupling, and on a rough k-mesh, the gap is about 0.2 eV, though the ground state's bands touch or overlap between its points.", "The easy axis comes out as c. Spins at right angles to it, along a, cost 0.360 meV per magnetic atom more, so K = 0.48 MJ/m³, to within about 0.04 from the k-points and their smearing.", "Orbital moments within atomic spheres, in second variation, with the spins along c and then along a, and positive where parallel to the atom's spin: Mn 0.026 and 0.021 μB.", "The remaining notes are on the crystal's structure and ground state.", "The ground state's bands, in r²SCAN+rVV10, touch or overlap only slightly, and that functional can close a real gap.", "Spin–orbit coupling takes the ground state's density of states at the Fermi level from 0.12 to 0.10 per eV per atom."]}, "run_times": {"this_property": ["r²SCAN single point with force-theorem magnetic anisotropy, 2 runs (16 atoms, 98 k-points, spin-polarised): 2.4 min and 4.1 min (784-point k-mesh for the non-self-consistent bands) on 16 vCPUs (AMD EPYC).", "pymatgen, Ewald sums of magnetic dipoles: 1 s on 4 vCPUs (Intel Xeon).", "Together these used 1.7 vCPU-hours."]}}